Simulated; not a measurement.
{"step": "Si–H + H′₂ → Si–H′ + HH′", "site": "a dangling bond on Si, backed by two N and one O", "place": "3.4 Å into the amorphous Si₂N₂O from interface 2, Si(001) under Si₂N₂O", "stack": "Si₂N₂O on Si(001)", "series": ["a molecule that takes the H off one passivated site (at H176, a dangling bond on Si, backed by two N and one O) in a stack of Si₂N₂O on Si(001), by the molecule", "the step X–H + H′₂ → X–H′ + HH′ (X is the site's own atom), at the dangling bonds in a stack of Si₂N₂O on Si(001)"], "model": "The clean cell has 244 atoms and is 11.5 × 11.5 Å in the plane. It repeats 18 Å of Si and 10 Å of amorphous Si₂N₂O, with no vacuum. In the plane the Si has r²SCAN's lattice constant (a = 5.444 Å). The film is one small, fully bonded network of about 2.9 g/cm³, which stands in for the glass. The channel's atoms with one, two and three bonds to O or N number 2, 6 and 1 at interface 1, and 2, 6 and 1 at interface 2. The cell is one of 48 networks that were annealed by switching bonds under a model of springs, with eight H atoms on chosen sorts of site. The learned potential PET-MAD relaxed the lowest, and r²SCAN chose among eight for a low energy, a clean gap, a small field in the channel and a usual density. The first choice broke bonds as it aged, and this is a later one. The cell was aged until 47 anneals and pushes with PET-MAD proposed nothing that r²SCAN put 0.01 eV lower. r²SCAN then relaxed its atoms and its period. A real interface has many local structures, and this is only one.", "method": "Plane-wave PAW DFT in our DFT code, with waves that fade out about a cutoff of 510 eV and end at 561, the one k-point (¼, ¼, ¼) and 0.01 eV of Gaussian smearing. A model of springs sketched routes for this step, with its possible partners and the sides from which they meet. A learned potential followed those, and proposed 2 routes. The meta-GGA r²SCAN took a single point at each one's top, and relaxed the ends of the lowest 1, with all atoms free in a fixed lattice. It ran a climbing-image nudged elastic band of five inner images on 1 of them. The screened hybrid HSE06 then relaxed that route's ends and band again. The values in the double range-separated hybrid HISS are single points on HSE06's structures. The values in r²SCAN+rVV10 and the GGA RPBE are single points on r²SCAN's structures. The periodic images of each stage's fitted dipole are removed by this study's own model of layered dielectrics. Every functional's start, top and end were solved with a search for lower electronic states. This is one step at one site of one model, and another mechanism can be lower. The energies have no vibrations, tunnelling or temperature.", "known_errors": "Against 10 measured activation energies of H₂'s reaction with dangling bonds and of the H's loss, with zero-point terms, HSE06 was 0.35 eV off on average (16% of their size). That missed our marks, but beat predicting no change between like cases. The others' mean misses were: HISS 0.36 eV (17%), r²SCAN 0.39 eV (18%). At the Si and Ge of a channel, its barriers counted from H₂ in the gas were on average 0.33 eV too low (21%), and its energies to free an H atom 0.48 eV too high (18%). Some of the measured barriers count from H₂ dissolved in the oxide, which could move that first error by 0.1 eV (6%) either way. Those are all in Si, SiGe, SiC or SiO₂, and no other material's, passivant's or step's energy was checked. In 162 cases drawn at random, a wider search from another seed found a top over 0.1 eV lower in r²SCAN for 11, by up to 1.05 eV (65% of its barrier). In 124 cases, VASP's r²SCAN barrier on the same structures differed by 0.01 eV on average (0.9%).", "conventions": "The reaction energy is the end's less the start's. Each is this route's own local minimum, with the reactants or the products side by side, and their lowest form can lie well under it. Atoms keep their numbers in the clean stack, but for added ones and the site's own H, which follow those, and z runs across the layers. Each near atom is given in one periodic image, so a bond may cross the cell's edge. An IAO charge is an atom's charge in our DFT code's intrinsic atomic orbitals.", "bonds_in_HSE06": {"broken": ["Si175–H245", "H246–H247"], "formed": ["Si175–H246", "H245–H247"]}, "barrier_eV": {"HSE06": 2.41, "HISS": 2.61, "r²SCAN": 2.34, "r²SCAN+rVV10": 2.31, "RPBE": 2.28}, "reverse_barrier_eV": {"HSE06": 2.41, "HISS": 2.61, "r²SCAN": 2.34, "r²SCAN+rVV10": 2.31, "RPBE": 2.28}, "reaction_energy_eV": {"HSE06": 0.0, "HISS": 0.0, "r²SCAN": 0.0, "r²SCAN+rVV10": 0.0, "RPBE": 0.0}, "eV over the neutral passivated site alone and H₂ in the gas": {"start": {"HSE06": 0.36, "HISS": 0.3, "r²SCAN": 0.31, "r²SCAN+rVV10": 0.2, "RPBE": 0.66}, "top": {"HSE06": 2.77, "HISS": 2.92, "r²SCAN": 2.64, "r²SCAN+rVV10": 2.51, "RPBE": 2.94}, "end": {"HSE06": 0.36, "HISS": 0.3, "r²SCAN": 0.31, "r²SCAN+rVV10": 0.2, "RPBE": 0.66}}, "agreement_of_the_functionals": {"spread_of_the_barrier": "0.33 eV, or 14% of HSE06's barrier", "all_give_the_reaction_energy_one_sign": true}, "paths": {"HSE06": {"distance_along_it_angstrom": [0.0, 0.67, 3.43, 5.72, 7.82, 10.55, 12.37], "uncorrected_energy_eV": [0.0, 0.04, 0.01, 2.41, 0.55, 0.28, 0.0], "lengths_angstrom": {"Si175–H245": [1.44, 1.44, 1.43, 1.69, 2.61, 2.89, 4.05], "Si175–H246": [4.04, 3.58, 2.84, 1.63, 1.42, 1.44, 1.44], "H245–H247": [3.5, 3.25, 2.15, 1.0, 0.73, 0.74, 0.74], "H246–H247": [0.74, 0.74, 0.74, 1.09, 2.01, 2.82, 3.5]}}, "r²SCAN": {"distance_along_it_angstrom": [0.0, 1.43, 3.78, 6.1, 8.18, 10.69, 12.7], "uncorrected_energy_eV": [0.0, 0.14, 0.0, 2.34, 0.55, 0.31, 0.0], "lengths_angstrom": {"Si175–H245": [1.44, 1.44, 1.43, 1.68, 2.61, 2.9, 3.98], "Si175–H246": [4.0, 3.24, 2.65, 1.63, 1.42, 1.44, 1.44], "H245–H247": [3.43, 2.56, 2.34, 1.0, 0.73, 0.73, 0.74], "H246–H247": [0.74, 0.74, 0.74, 1.1, 2.01, 2.5, 3.44]}}}, "hydrogen's_vibrations_in_r²SCAN": {"moving_atoms_with_all_others_held": ["H245", "H246", "H247"], "harmonic_modes_per_cm": {"start": [213, 319, 388, 488, 571, 741, 992, 2507, 4349], "top": ["1313i", 741, 876, 926, 1320, 1370, 1774, 2005, 2084], "end": [191, 318, 382, 489, 571, 741, 992, 2507, 4351]}, "zero_point_energy_to_add_eV": {"barrier": {"H": 0.033, "D": 0.023}, "reverse_barrier": {"H": 0.034, "D": 0.024}, "reaction_energy": {"H": -0.002, "D": -0.001}}}, "rates": {"about": "Estimates as (kT/h) exp(−barrier/kT), with any zero-point term above, and with no entropy or tunnelling. They are for atoms that already lie as at that end, so the supply of a reactant isn't in them. A barrier under 0.15 eV has none, nor has a path with no top between its ends, or an end that is held or that lies over a dip. The isotope ratio is from the harmonic partition functions of the modes above. An error of 0.1 eV is a factor of 18 at 125 °C, and of 6 at 400 °C.", "forward at 125 °C": {"log10_per_second": {"HSE06": -18.0, "HISS": -20.5, "r²SCAN": -17.1, "r²SCAN+rVV10": -16.7, "RPBE": -16.4}, "spread_in_decades": 4.1, "rate_over_that_with_D_for_every_moving_H": 1.6}, "forward at 400 °C": {"log10_per_second": {"HSE06": -5.1, "HISS": -6.6, "r²SCAN": -4.6, "r²SCAN+rVV10": -4.4, "RPBE": -4.2}, "spread_in_decades": 2.4, "rate_over_that_with_D_for_every_moving_H": 1.8}, "reverse at 125 °C": {"log10_per_second": {"HSE06": -18.0, "HISS": -20.5, "r²SCAN": -17.1, "r²SCAN+rVV10": -16.8, "RPBE": -16.4}, "spread_in_decades": 4.1, "rate_over_that_with_D_for_every_moving_H": 1.6}, "reverse at 400 °C": {"log10_per_second": {"HSE06": -5.2, "HISS": -6.6, "r²SCAN": -4.6, "r²SCAN+rVV10": -4.4, "RPBE": -4.2}, "spread_in_decades": 2.4, "rate_over_that_with_D_for_every_moving_H": 1.8}}, "electrons_in_HSE06": {"gap of Si, eV": 1.13, "start": {"iao_charges": {"H245": -0.15, "H246": -0.06, "H247": 0.07, "Si175": 1.38}}, "top": {"iao_charges": {"H245": -0.15, "H246": -0.18, "H247": 0.18, "Si175": 1.42}}, "end": {"iao_charges": {"H245": -0.06, "H246": -0.15, "H247": 0.07, "Si175": 1.38}}}, "ends_in_HSE06": {"start": [{"atom": "H245", "bonds_angstrom": {"Si175": 1.435}}, {"atom": "H246", "bonds_angstrom": {"H247": 0.745}}, {"atom": "H247", "bonds_angstrom": {"H246": 0.745}}, {"atom": "Si175", "bonds_angstrom": {"H245": 1.435, "O232": 1.671, "N151": 1.704, "N160": 1.754}, "bond_angles_degrees": [96.8, 104.4, 109.2, 111.2, 116.8, 118.3]}], "end": [{"atom": "H245", "bonds_angstrom": {"H247": 0.745}}, {"atom": "H246", "bonds_angstrom": {"Si175": 1.435}}, {"atom": "H247", "bonds_angstrom": {"H245": 0.745}}, {"atom": "Si175", "bonds_angstrom": {"H246": 1.435, "O232": 1.671, "N151": 1.704, "N160": 1.754}, "bond_angles_degrees": [96.8, 104.4, 109.2, 111.2, 116.8, 118.3]}]}, "near_atoms_in_HSE06_angstrom": {"start": {"H247": [1.76, -0.35, 2.49], "H245": [-0.15, -0.15, -0.44], "H246": [1.52, -0.82, 3.02], "Si175": [0.25, -1.49, -0.75], "O243": [-1.39, 1.43, 0.06], "O232": [1.53, -1.57, 0.32], "Si193": [-1.14, 1.8, -1.5], "O222": [-0.87, 0.59, -2.54], "N151": [0.63, -1.59, -2.41], "N160": [-1.08, -2.62, -0.55], "O229": [0.44, 1.75, 2.42], "Si186": [0.47, -0.06, -3.11], "O228": [1.66, 0.88, -2.65], "Si198": [1.59, -2.91, 1.25], "N144": [0.03, -3.15, 2.0], "Si192": [-0.45, -3.85, 0.48], "O233": [3.52, 0.88, 2.06], "N162": [1.23, -4.06, 0.01], "Si2": [-0.66, -2.83, 3.58], "O225": [2.76, -2.92, 2.33], "Si10": [-0.16, -0.78, 4.74], "Si12": [3.93, -0.96, 4.75], "Si22": [1.87, -0.84, 6.06]}, "top, those over 0.1 Å from the start": {"H247": [0.0, 0.0, 0.0], "H245": [0.69, 0.2, -0.7], "H246": [-0.56, -0.73, 0.58], "Si175": [0.27, -1.43, -0.63], "O222": [-0.87, 0.54, -2.45], "N151": [0.66, -1.55, -2.32], "O228": [1.68, 0.96, -2.75]}, "end, those over 0.1 Å from the start": {"H245": [1.53, -0.82, 3.01], "H246": [-0.16, -0.15, -0.46]}}, "run_times": ["r²SCAN relaxation in our DFT code (244 atoms): 43 s on 16 vCPUs (AMD EPYC).", "r²SCAN single point with a search for lower states in our DFT code, 4 runs (244 to 246 atoms): 87 to 108 s each on 16 vCPUs (AMD EPYC).", "sketches of the reaction's routes from a model of springs: 4 s on 2 vCPUs (AMD EPYC).", "searches for saddles and their ends with a learned potential, and not DFT (246 atoms): 119 s on one shared H100.", "r²SCAN single point in our DFT code, 2 runs (246 atoms): 43 to 54 s each on 16 vCPUs (AMD EPYC, Intel Xeon).", "r²SCAN relaxation of a reaction's end in our DFT code, 2 runs (246 atoms): 108 to 411 s each on 16 vCPUs (Intel Xeon).", "r²SCAN elastic band in our DFT code (246 atoms): 979 s on 16 vCPUs (AMD EPYC).", "HSE06 relaxation in our DFT code (244 atoms): 251 s on 16 vCPUs (AMD EPYC).", "HSE06 single point with a search for lower states in our DFT code (244 atoms): 364 s on 32 vCPUs (AMD EPYC).", "HSE06 relaxation of a reaction's end in our DFT code, 2 runs (246 atoms): 15 to 19 s each on one H100.", "HSE06 elastic band in our DFT code (246 atoms): 108 s on one H100.", "HSE06 single point with a search for lower states in our DFT code, 3 runs (246 atoms): 29 to 35 s each on one H100.", "HISS single point with a search for lower states in our DFT code, 3 runs (246 atoms): 44 to 58 s each on one H100.", "HISS single point with a search for lower states in our DFT code (244 atoms): 365 s on 32 vCPUs (AMD EPYC).", "RPBE single point with a search for lower states in our DFT code, 4 runs (244 to 246 atoms): 56 to 157 s each on 16 vCPUs (AMD EPYC, Intel Xeon).", "r²SCAN+rVV10 single point with a search for lower states in our DFT code, 4 runs (244 to 246 atoms): 86 to 206 s each on 16 vCPUs (AMD EPYC, Intel Xeon).", "r²SCAN displacements of hydrogen in our DFT code, 3 runs (246 atoms): 484 to 1,167 s each on 16 vCPUs (Intel Xeon)."]}